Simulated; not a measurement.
{"formula": "Na2FeReO6", "space_group": "R-3", "property": "magnetic ordering temperature, exchange couplings and magnons", "method": {"name": "r²SCAN linear response, with a classical Monte Carlo", "program": "The DFT code and UppASD 6.0.2", "known_error": "On insulators it came within a fifth of the measured ordering temperature for 10 of 16 in our first test, but within a quarter for only 3 of 11 in a second, where it gave 0.5 to 5 times the measured one."}, "notes": ["These values belong to the calculated collinear order, which may well not be the real one, and another order would have others.", "The spins are turned slightly, with all the electrons free to relax, and the energy is mapped on E = −Σ J e·e over pairs of unit vectors, so a positive J favours parallel spins.", "The response is on a k-mesh of 96 points, with 212 empty bands and a smearing of 0.05 eV.", "The response leaves out the U with which the crystal was relaxed.", "The model leaves out anisotropy, which can hold a collinear order against a small gain.", "The Curie–Weiss temperature is much rougher than an ordering temperature, and can have the wrong sign where couplings compete.", "A coupling's neighbours are the number of such pairs that an atom of its first site has, on average.", "With the same couplings, quantum spins S would have mean-field and Curie–Weiss temperatures (S + 1)/S times as large as these classical ones.", "For Cr, Mn, Fe and Ni, r²SCAN's couplings are about 1.1 to 1.7 times too strong (judging by Alaei et al., arXiv:2504.15764). Classical spins order too low, which partly hides that in the temperature.", "The values leave out spin–orbit coupling.", "The remaining notes are on the crystal's structure and ground state.", "In our tests on oxides, the gap in r²SCAN with a U missed measured ones by 0.5 eV on average, and was about as often too wide as too narrow.", "r²SCAN+U can choose the wrong magnetic order, or give one to a crystal that really has none."], "caution": "Some of these results are doubtful; see the notes after them.", "structure": {"cell": {"a": 5.381, "c": 13.214}, "sites": [["Na", "6c", 0, 0, 0.2512], ["Fe", "3a", 0, 0, 0], ["Re", "3b", 0, 0, 0.5], ["O", "18f", 0.0133, 0.4427, 0.2477]], "relaxed_in": "r²SCAN+U (U = 2.5 eV on Fe)", "starting_structure": "a calculated one from the Alexandria database"}, "values": {"neel_temperature_K": null, "mean_field_temperature_K": null, "curie_weiss_temperature_K": -296, "model_keeps_the_order": false, "magnon_bandwidth_meV": null, "mean_spins_with_what_they_induce_μB": {"Fe": 4.91}, "chief_couplings": [{"pair": "Fe–Fe", "distance_Å": 5.39, "neighbours": 12, "spins": "half opposed", "J_meV": -3.53}, {"pair": "Fe–Fe", "distance_Å": 7.62, "neighbours": 6, "spins": "opposed", "J_meV": -5.77}, {"pair": "Fe–Fe", "distance_Å": 10.76, "neighbours": 4, "spins": "parallel", "J_meV": 0.06}, {"pair": "Fe–Fe", "distance_Å": 10.76, "neighbours": 2, "spins": "parallel", "J_meV": 0.02}]}, "ground_state": {"method": "r²SCAN+U", "program": "dft", "energy_above_hull_meV_per_atom": 60, "magnetic_order": "antiferromagnetic"}, "notes_on_the_results": {"notes": ["In this calculation it is an insulator.", "All of one atom's couplings add up to: Fe +32.7 meV. In such a sum each counts as positive where it favours this order. The model fades them out between 7 and 14 Å, and each sum is of the faded ones, though the chief couplings are given whole. Pairs that the crystal's symmetry relates have different couplings in this order, which no Heisenberg model on a rigid lattice would give. The couplings are therefore averaged, and then add up to: Fe +33.6 meV. In the model, parallel spins lie 55 meV per spin above this order, with the structure held.", "Cooled in UppASD, the model ends in another collinear order, 1.2 meV per spin below this order. That gain is 6.5% of the cooled state's energy. In that state the Fe–Fe pairs at 5.39 Å that are parallel in this order have a mean cosine of −0.33, and the Fe–Fe pairs at 5.39 Å that are opposed in this order have a mean cosine of +0.33. That is for the averaged couplings. With those that were calculated, a small turn lowers this order's energy.", "In a classical Monte Carlo (UppASD) the cooled state orders at 102 K, against 139 K in mean field. Since that state isn't the collinear order that was calculated, neither of its temperatures is given as a value. Couplings from small turns may not hold so far from the calculated order, so they suggest only that turning some spins would lower it.", "In our tests this response put near neighbours' couplings up to about 4 meV too far in favour of the order that it started from. With couplings as weak as these, that can decide whether the order is stable, and raise its temperature and its magnons' energies and speeds."]}, "run_times": {"this_property": ["r²SCAN single point (20 atoms, 75 k-points, spin-polarised, light settings): 18 s on 16 vCPUs (Intel Xeon).", "r²SCAN single point with exchange couplings (20 atoms, 96 k-points, spin-polarised): 4.9 min on 16 vCPUs (Intel Xeon).", "UppASD, classical Heisenberg Monte Carlo temperature scan with the model's ground state (2 spins and 86 couplings per cell, supercells of some thousands of spins): 35 s on 16 vCPUs (AMD EPYC).", "Together these used 92 vCPU-minutes."]}}